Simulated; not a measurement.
{"formula": "Au2Zn2Ga", "space_group": "Pmmn", "property": "Bader charges", "method": {"name": "r²SCAN, with Bader's analysis of the density", "program": "our DFT code", "known_error": "In our tests on over 100 crystals, our DFT code's and VASP's mean charges of an element differed by 0.01 e in the median, and by about 0.3 e at most, in perchlorates, where our DFT code's match a calculation with all the electrons."}, "notes": ["Sites are numbered by element in the order of the structure's list, and are given only where an element's atoms differ by 0.05 e or more.", "A Bader charge is not an oxidation state: in a salt it's usually smaller, and in an alloy it also counts how the atoms share the space.", "Our own script averages the atoms' charges, and gives any maximum of the density on a bond between two like atoms of a non-metal or metalloid to those atoms.", "Electrons between the atoms, as in an electride, count as an atom's unless the density has a maximum there.", "The values leave out spin–orbit coupling."], "values": {"mean_charges_e": {"Au": -0.84, "Zn": 0.54, "Ga": 0.61}, "charges_of_unlike_sites_e": {"Au1": -0.68, "Au2": -1.0, "Zn1": 0.57, "Zn2": 0.51}, "mean_basin_volumes_Å3": {"Au": 22.6, "Zn": 13.9, "Ga": 14.6}}, "structure": {"origin_choice": 2, "cell": {"a": 4.342, "b": 4.406, "c": 9.161}, "sites": [["Au", "2a", 0.25, 0.25, 0.0268], ["Au", "2a", 0.25, 0.25, 0.657], ["Zn", "2b", 0.25, 0.75, 0.1853], ["Zn", "2b", 0.25, 0.75, 0.4998], ["Ga", "2b", 0.25, 0.75, 0.8097]], "relaxed_in": "r²SCAN", "starting_structure": "a calculated one from the Alexandria database"}, "ground_state": {"method": "r²SCAN", "program": "our DFT code", "energy_above_hull_meV_per_atom": 40, "magnetic_order": "none"}, "run_times": {"this_property": ["Our DFT code, r²SCAN single point with Bader charges (10 atoms, 512 k-points): 45 s on 4 vCPUs (AMD EPYC)."]}}